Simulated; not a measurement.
{"formula": "LiMo2O5(AsO4)", "space_group": "Pmmn", "property": "Seebeck coefficient against doping and temperature", "of": {"carriers": "electrons"}, "method": {"name": "Boltzmann equation at a constant relaxation time, on r²SCAN's bands with spin–orbit coupling", "program": "The DFT code and BoltzTraP2 26.3.1", "known_error": "In our only tests with gaps over 1 eV in r²SCAN, on three oxides and TiCoSb, whose gaps reach 2.2 eV, it fell short of all 14 measured coefficients, typically by a third. Our checks add no k-points between the lines that a note describes, so a value can occasionally be off by several times what they show, above all where many bands cross near an edge, as in a supercell."}, "notes": ["Each mass is that of one parabolic band with as many electrons and the same conductivity or Seebeck coefficient.", "While one sign of carrier conducts, the coefficient depends on how the relaxation time changes with energy, and not on its length. The second set of values has scattering in proportion to the density of states, which in doped crystals missed measurements by more, nearly always falling short, and sometimes had the wrong sign.", "Doping only moves the Fermi level in the static crystal's bands, which is crude at 10²¹ per cm³. Phonon drag and polarons are left out, and whether the crystal can be so doped or so heated isn't calculated.", "The remaining notes are on the crystal's structure and ground state.", "In a wide-gap oxide of Ti, V, Nb, Ta, Mo or W, the gap in r²SCAN is typically 0 to 15% below the measured edge of absorption, by our tests."], "caution": "Some of these results are doubtful; see the notes after them.", "values": {"net_doping_per_cm3": [1e+18, 1e+19, 1e+20, 1e+21], "seebeck_coefficient_microvolt_per_K": {"300 K": [-668, -470, -273, -92], "600 K": [-737, -539, -341, -149], "900 K": [-774, -576, -378, -182]}, "seebeck_coefficient_with_scattering_by_density_of_states_microvolt_per_K": {"300 K": [-644, -445, -250, -71], "600 K": [-713, -515, -317, -129], "900 K": [-757, -558, -360, -169]}, "seebeck_coefficient_by_axis_microvolt_per_K": {"a": {"300 K": [-664, -466, -269, -91], "600 K": [-730, -532, -334, -140], "900 K": [-760, -561, -363, -163]}, "b": {"300 K": [-673, -475, -277, -93], "600 K": [-742, -544, -346, -155], "900 K": [-783, -584, -386, -192]}, "c": {"300 K": [-607, -409, -213, -64], "600 K": [-690, -492, -295, -116], "900 K": [-734, -536, -338, -147]}}, "conductivity_over_relaxation_time_1e18_per_ohm_m_s": {"300 K": [0.013, 0.13, 1.3, 12], "600 K": [0.011, 0.11, 1.1, 11], "900 K": [0.01, 0.1, 1.0, 9.6]}, "conductivity_over_relaxation_time_by_axis_1e18_per_ohm_m_s": {"a": {"300 K": [0.015, 0.15, 1.5, 13], "600 K": [0.013, 0.13, 1.3, 11], "900 K": [0.011, 0.11, 1.1, 9.8]}, "b": {"300 K": [0.023, 0.23, 2.3, 22], "600 K": [0.021, 0.21, 2.1, 20], "900 K": [0.02, 0.2, 2.0, 19]}, "c": {"300 K": [0.00077, 0.0077, 0.069, 0.35], "600 K": [0.00044, 0.0044, 0.043, 0.31], "900 K": [0.00033, 0.0032, 0.032, 0.26]}}, "fermi_level_above_the_conduction_band_bottom_eV": {"300 K": [-0.14, -0.08, -0.02, 0.08], "600 K": [-0.33, -0.21, -0.09, 0.06], "900 K": [-0.54, -0.36, -0.18, 0.02]}, "conductivity_mass_in_electron_masses": {"300 K": [2.2, 2.2, 2.2, 2.4], "600 K": [2.5, 2.5, 2.5, 2.7], "900 K": [2.7, 2.7, 2.8, 2.9]}, "seebeck_mass_in_electron_masses": {"300 K": [3.9, 3.9, 3.8, 3.3], "600 K": [3.3, 3.3, 3.3, 3.0], "900 K": [2.9, 2.9, 2.9, 2.7]}, "highest_power_factor_over_relaxation_time_1e10_W_per_m_K2_s": {"300 K": 12, "600 K": 24, "900 K": 32}, "doping_at_that_power_factor_per_cm3": {"300 K": 4e+20, "600 K": 8e+20, "900 K": 1e+21}, "seebeck_coefficient_at_that_power_factor_microvolt_per_K": {"300 K": -165, "600 K": -171, "900 K": -182}, "gap_of_these_bands_eV": 3.09}, "structure": {"origin_choice": 2, "cell": {"a": 5.462, "b": 7.585, "c": 8.892}, "sites": [["Li", "2a", 0.25, 0.25, 0.1082], ["Mo", "4e", 0.25, 0.0398, 0.7617], ["As", "2b", 0.25, 0.75, 0.4566], ["O", "2a", 0.25, 0.25, 0.883], ["O", "4e", 0.25, 0.562, 0.5592], ["O", "4f", 0.007, 0.25, 0.6459], ["O", "8g", 0.0055, 0.5683, 0.8348]], "relaxed_in": "r²SCAN", "starting_structure": "a measured one from the Crystallography Open Database"}, "ground_state": {"method": "r²SCAN", "program": "dft", "energy_above_hull_meV_per_atom": 19, "magnetic_order": "none"}, "notes_on_the_results": {"notes": ["The bands have a gap of 3.09 eV, against a gap of 3.10 eV without spin–orbit coupling.", "Within 0.3 eV of their bottom, the conduction bands have minima at the zone-boundary point k = (0, 0.5, 0.5) (one valley, shared by 2 bands). Here k is in the reciprocal axes of the conventional cell. Valleys with a barrier of under 15 meV between them count as one. Where two bands cross, the interpolation can make the crossing look like a valley.", "The sums count the calculated bands' states within 1.2 eV of the band edges, with BoltzTraP2's limit on the Fermi function's argument (fd._FD_XMAX) set to 60. For the second set, our script finds the mean squared velocity at each energy in bins of 0.005 meV, on up to eight randomly shifted k-meshes.", "BoltzTraP2 interpolated the bands from 319 k-points that symmetry leaves distinct, and misses further points near the edges by about 1 meV. The crystal's lattice planes lie up to 8.9 Å apart, so each k-point near a band edge was put on a line of 12 across the zone, at right angles to those planes. As a check, the sums were repeated with lines of half as many, and with a Fourier series that is smoother from one line to the next, each time with other random shifts. That changes the given tables of Seebeck coefficients and conductivities by 2% or less, with a coefficient's size taken as at least 86 μV/K and at most 500.", "The values without an axis are for grains of all orientations side by side. It can conduct under 5% as well along c as it does at best, so the coefficient there is of little use.", "The highest power factor is sought among the dopings of 10¹⁷ to 10²¹ per cm³ that give the coefficient the carriers' own sign, and leave the Fermi level within 0.5 eV of the gap. At 900 K it is still rising at one of those limits."]}, "run_times": {"this_property": ["r²SCAN+SOC single point with band energies, 3 runs (26 atoms, 24 k-points): from 19 s (bands at 26 k-points) to 46 s (bands at 121 k-points) on 16 vCPUs, summing to 93 s.", "r²SCAN+SOC single point with band energies (26 atoms, 24 k-points, bands at 176 k-points): 6.7 min on 16 vCPUs (Intel Xeon).", "BoltzTraP2, band interpolation and Boltzmann transport, 3 runs (26 atoms, 23 bands): from 17 s (319 irreducible k-points) to 18 s (183 irreducible k-points) on 4 vCPUs (AMD EPYC), summing to 53 s.", "BoltzTraP2, band interpolation and search for valleys (26 atoms, 23 bands, 149 irreducible k-points): 2 s on 4 vCPUs (Intel Xeon).", "Together these used 2.3 vCPU-hours."]}}